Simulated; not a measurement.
{"formula": "CuAuGa4", "space_group": "P4/mmm", "property": "phonon spectrum", "method": {"name": "harmonic phonons by finite displacements in r²SCAN", "program": "The DFT code for the forces and phonopy 4.13 for the interpolation, with our own scripts for the force constants and sums", "known_error": "In our tests on crystals that r²SCAN makes metals without moments, the entropy at 298 K was typically 2% from the measured one and at worst 13% too low (13 crystals), the highest optical frequency at Γ, without any longitudinal shift, typically 4% and at worst 14% (14), and the zone's boundary wasn't tested."}, "notes": ["The force constants are from frozen waves at 8 distinct wavevectors, on a superlattice that is at least 11 Å across. The softest waves were calculated again with more k-points.", "The electrons are smeared by 0.15 eV, which weakens any anomaly that comes from the Fermi surface.", "The sums over the modes are given whether or not the crystal survives to each temperature, and leave out anharmonicity, thermal expansion and the electrons' part.", "The k-points can move a metal's low modes far: in our tests a denser mesh raised one by half in one metal, and made a large imaginary one real in another.", "An instability that the Fermi surface causes between the calculated wavevectors could be missed, as could a weak one to a uniform strain.", "The Debye temperature is that of a Debye spectrum with the same mean frequency, and can lie far from the usual one, which rests on the sound waves.", "The dispersion's lines are in the reciprocal axes of the conventional cell, and run from Γ up to the wave that doubles the primitive cell. A point with * is interpolated, which is least sure for the lowest branches, and can make a real mode imaginary.", "The values leave out spin–orbit coupling."], "values": {"has_imaginary_modes": false, "highest_frequency_cm-1": 222, "optical_frequencies_at_gamma_cm-1": [69, 69, 109, 109, 118, 137, 146, 146, 159, 161, 161, 185, 188, 218, 218], "frequencies_at_zone_boundary_cm-1": {"R": [20, 32, 42, 42, 110, 123, 132, 138, 141, 147, 156, 161, 162, 170, 174, 199, 215, 216], "X": [46, 49, 68, 81, 85, 117, 125, 129, 130, 133, 155, 155, 164, 173, 180, 199, 217, 220], "Z": [46, 46, 50, 50, 87, 109, 120, 120, 121, 133, 133, 153, 169, 169, 189, 195, 216, 216], "M": [59, 66, 66, 86, 107, 112, 113, 113, 114, 118, 146, 146, 169, 176, 193, 217, 217, 217], "A": [71, 75, 75, 79, 108, 110, 116, 117, 132, 132, 150, 150, 177, 184, 195, 213, 213, 221]}, "dispersion_cm-1": {"(ζ, 0, 0)": {"ζ = 0": [0, 0, 0, 69, 69, 109, 109, 118, 137, 146, 146, 159, 161, 161, 185, 188, 218, 218], "ζ = 1/8*": [17, 19, 40, 69, 79, 107, 112, 118, 139, 144, 147, 152, 162, 167, 184, 190, 218, 219], "ζ = 1/4*": [29, 39, 66, 66, 101, 102, 117, 117, 135, 141, 146, 157, 163, 171, 183, 195, 218, 219], "ζ = 3/8*": [38, 57, 59, 78, 92, 116, 124, 125, 129, 135, 146, 164, 167, 168, 181, 198, 218, 219], "ζ = 1/2": [46, 49, 68, 81, 85, 117, 125, 129, 130, 133, 155, 155, 164, 173, 180, 199, 217, 220]}, "(ζ, ζ, 0)": {"ζ = 0": [0, 0, 0, 69, 69, 109, 109, 118, 137, 146, 146, 159, 161, 161, 185, 188, 218, 218], "ζ = 1/8*": [26, 27, 52, 79, 80, 107, 110, 117, 139, 142, 147, 152, 166, 168, 184, 193, 216, 220], "ζ = 1/4": [46, 47, 68, 98, 99, 110, 112, 115, 131, 133, 134, 166, 173, 173, 183, 203, 214, 222], "ζ = 3/8*": [59, 59, 67, 88, 110, 112, 114, 118, 119, 122, 135, 153, 174, 178, 188, 213, 215, 220], "ζ = 1/2": [59, 66, 66, 86, 107, 112, 113, 113, 114, 118, 146, 146, 169, 176, 193, 217, 217, 217]}, "(0, 0, ζ)": {"ζ = 0": [0, 0, 0, 69, 69, 109, 109, 118, 137, 146, 146, 159, 161, 161, 185, 188, 218, 218], "ζ = 1/8*": [14, 14, 28, 67, 67, 111, 111, 119, 134, 144, 144, 158, 162, 162, 185, 189, 218, 218], "ζ = 1/4*": [27, 27, 54, 63, 63, 114, 114, 119, 127, 139, 139, 156, 165, 165, 186, 192, 217, 217], "ζ = 3/8*": [38, 38, 56, 56, 76, 117, 118, 118, 120, 135, 135, 154, 168, 168, 188, 194, 216, 216], "ζ = 1/2": [46, 46, 50, 50, 87, 109, 120, 120, 121, 133, 133, 153, 169, 169, 189, 195, 216, 216]}}, "density_of_states": {"bin_width_cm-1": 20, "percent_of_modes": [0, 4, 8, 8, 5, 14, 16, 11, 13, 7, 13, 1]}, "mean_frequency_cm-1": 134, "mean_frequency_by_element_cm-1": {"Cu": 168, "Au": 87, "Ga": 137}, "debye_temperature_of_the_mean_frequency_K": 257, "widest_gap_cm-1": 0, "zero_point_energy_meV_per_atom": 24.9, "vibrational_free_energy_meV_per_atom": {"50 K": 24, "100 K": 19, "200 K": -5, "298 K": -40, "600 K": -192, "1000 K": -453}, "vibrational_entropy_J_per_K_mol_atoms": {"50 K": 5.5, "100 K": 15.2, "200 K": 29.6, "298 K": 39.0, "600 K": 56.1, "1000 K": 68.8}, "isochoric_heat_capacity_J_per_K_mol_atoms": {"50 K": 9.5, "100 K": 18.2, "200 K": 22.9, "298 K": 24.0, "600 K": 24.7, "1000 K": 24.9}, "isochoric_specific_heat_at_298_K_J_per_g_K": 0.267, "mean_on_site_force_constant_N_per_m": {"Cu": 119, "Au": 117, "Ga": 85}, "rms_displacement_along_one_axis_at_298_K_Å": {"Cu": 0.104, "Au": 0.109, "Ga": 0.106}, "rms_displacement_along_one_axis_at_0_K_Å": {"Cu": 0.045, "Au": 0.037, "Ga": 0.046}, "rms_displacement_by_axis_at_298_K_Å": {"Cu": {"c": 0.112, "perpendicular to c": 0.1}, "Au": {"c": 0.098, "perpendicular to c": 0.114}, "Ga": {"c": 0.106, "perpendicular to c": 0.106}}}, "structure": {"cell": {"a": 4.139, "c": 6.059}, "sites": [["Cu", "1a", 0, 0, 0], ["Au", "1d", 0.5, 0.5, 0.5], ["Ga", "4i", 0, 0.5, 0.2288]], "relaxed_in": "r²SCAN", "starting_structure": "a calculated one from the Alexandria database"}, "ground_state": {"method": "r²SCAN", "program": "dft", "energy_above_hull_meV_per_atom": 2, "magnetic_order": "none"}, "notes_on_the_results": {"notes": ["The zone's boundary is listed only where a wave doubles the cell. The softest mode there has 72% of its kinetic energy on Au and 28% on Ga, and moves the atoms mostly perpendicular to c. Au moves furthest.", "The spectrum has no gap wider than 6 cm⁻¹."]}, "run_times": {"this_property": ["r²SCAN single point, 2 runs (6 atoms): 17 s (864 k-points) and 30 s (2,048 k-points) on 4 vCPUs (Intel Xeon).", "r²SCAN single point, 29 runs: from 15 s (6 atoms, 864 k-points) to 5.5 min (24 atoms, 216 k-points) on 16 vCPUs, summing to 37 min.", "phonopy, phonon spectrum and thermal properties from given force constants (6 atoms): 1 s on 4 vCPUs (AMD EPYC).", "phonopy, phonon density of states from given force constants (6 atoms): 1 s on 4 vCPUs (AMD EPYC).", "phonopy, phonon dispersion from given force constants (6 atoms): 2 s on 4 vCPUs (AMD EPYC).", "Together these used 10 vCPU-hours."]}}